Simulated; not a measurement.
{"formula": "Y5Ir", "space_group": "C2/m", "property": "plasma frequency and Fermi velocity", "method": {"name": "r²SCAN", "program": "The DFT code and BoltzTraP2 26.3.1", "known_error": "In our tests on 28 metals, its plasma frequencies missed the measured ones by 13% in the median and were mostly too high, most of all in the magnets Fe and FeSn, at 1.7 and 2.6 times the measured."}, "notes": ["BoltzTraP2 interpolated the bands from 1216 irreducible k-points. The sums over the Fermi surface are at 300 K, without spin–orbit coupling. The plasma frequency is Drude's, unscreened. All electrons are taken to have one mean free path λ, which isn't calculated. Correlations that make electrons heavier are left out.", "These are the figures of the magnetic order that is given, and can change much with that order.", "The remaining notes are on the crystal's structure and ground state.", "r²SCAN can give a metal moments that are too large, or that the real one lacks, and can choose the wrong order."], "structure": {"cell": {"a": 12.282, "b": 3.627, "c": 8.502, "beta": 112.7}, "sites": [["Y", "2a", 0, 0, 0], ["Y", "4i", 0.3346, 0, 0.2141], ["Y", "4i", 0.3711, 0, 0.6219], ["Ir", "2c", 0, 0, 0.5]], "relaxed_in": "r²SCAN", "starting_structure": "a calculated one from the Alexandria database"}, "values": {"plasma_frequency_eV": 2.28, "rms_fermi_velocity_1e5_m_per_s": 2.99, "resistivity_times_mean_free_path_1e-16_ohm_m2": 30.7, "lowest_plasma_frequency_eV": 1.68, "highest_plasma_frequency_eV": 2.95, "resistivity_times_mean_free_path_along_best_axis_1e-16_ohm_m2": 20.1, "resistivity_times_mean_free_path_along_worst_axis_1e-16_ohm_m2": 51.9}, "ground_state": {"method": "r²SCAN", "program": "dft", "energy_above_hull_meV_per_atom": 98, "magnetic_order": "antiferromagnetic"}, "notes_on_the_results": {"notes": ["The plasma frequency is 2.95 eV along b, 2.00 at 2° from the normal to the ab plane and 1.68 at 2° from a, with a root mean square of 2.28. On their own k-mesh, these sums have 0.65 states per eV and atom at the Fermi level.", "The resistivity times λ is 20.1 × 10⁻¹⁶ Ω m² along b, 34.6 normal to the ab plane and 51.9 along a, with a harmonic mean of 30.7."]}, "run_times": {"this_property": ["r²SCAN single point with band energies, 8 runs (12 atoms, 270 k-points, spin-polarised): from 45 s (bands at 320 k-points) to 3.6 min (bands at 168 k-points) on 16 vCPUs, summing to 13 min.", "BoltzTraP2, band interpolation and Boltzmann transport, 4 runs (12 atoms, 20 bands): from 5 s (65 irreducible k-points) to 9 s (1,216 irreducible k-points) on 4 vCPUs (AMD EPYC), summing to 25 s.", "Together these used 3.6 vCPU-hours."]}}